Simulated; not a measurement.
{"formula": "CdO", "space_group": "R3m", "property": "elastic stiffness", "method": {"name": "r²SCAN, from the stresses under strains of about 1% with the atoms relaxed, at 0 K", "program": "dft", "known_error": "In our tests of r²SCAN on semiconductors and insulators without moments, the bulk modulus was typically 6% from the measured one (167 crystals), and the shear modulus 4%, mostly too high (57). The strained cells have tetrahedra with Blöchl's correction."}, "notes": ["The constants are the independent ones, in Voigt's notation, with x along a and y in the plane of a and b.", "The first three moduli are a polycrystal's, as Hill's means of Reuss's and Voigt's bounds, and they give the sound speeds and the Debye temperature. The hydrostatic bulk modulus is a single crystal's, in the limit of zero pressure. The minimum conductivity is Cahill's estimate of what vibrations alone would carry in the same solid fully disordered, at high temperature, and isn't the crystal's.", "An elastically stable crystal can still have unstable vibrations.", "The remaining notes are on the crystal's structure and ground state.", "The gap of an oxide of Zn, Cd, In or tetravalent Sn in r²SCAN is often half the real one."], "values": {"bulk_modulus_GPa": 107, "shear_modulus_GPa": 16.4, "young_modulus_GPa": 46.8, "poisson_ratio": 0.43, "elastically_stable": true, "elastic_constants_GPa": {"C11": 138, "C12": 106, "C13": 91.5, "C33": 120, "C44": 16.6, "C14": 4.3}, "density_g_per_cm3": 6.54, "hydrostatic_bulk_modulus_GPa": 106, "bulk_modulus_bounds_GPa": [106, 108], "shear_modulus_bounds_GPa": [15.8, 17.0], "universal_anisotropy_index": 0.37, "bulk_over_shear_modulus": 6.53, "young_moduli_along_x_y_z_GPa": [46.3, 46.3, 51.2], "linear_compressibilities_along_x_y_z_per_TPa": [2.29, 2.29, 4.83], "longitudinal_sound_speed_km_per_s": 4.44, "transverse_sound_speed_km_per_s": 1.58, "mean_sound_speed_km_per_s": 1.8, "debye_temperature_K": 211, "minimum_lattice_thermal_conductivity_W_per_m_K": 0.66}, "measured": ["Measured on CdO (cubic, Fm-3m): Debye temperature 415 K.", "Measured on CdO (NaCl structure, Fm-3m): Debye temperature 255 K (diffraction, divalent-ion scattering factors, X-ray Debye-Waller factors).", "Measured on CdO (Fm-3m): bulk modulus 140 GPa.", "Measured on CdO (monteponite, Fm-3m): bulk modulus 148 GPa (isothermal).", "Measured on CdO (Fm-3m): bulk modulus 150 GPa (powder, high-pressure X-ray diffraction).", "Measured on CdO (rock salt, Fm-3m): density 8.2386 g/cm³ (300 K, X-ray density).", "Measured on CdO (Fm-3m): density 8.15 g/cm³ (293 K, crystalline)."], "structure": {"cell": {"a": 3.618, "c": 25.872}, "sites": [["Cd", "3a", 0, 0, 0], ["Cd", "3a", 0, 0, 0.2219], ["Cd", "3a", 0, 0, 0.4441], ["O", "3a", 0, 0, 0.0852], ["O", "3a", 0, 0, 0.3075], ["O", "3a", 0, 0, 0.5293]], "relaxed_in": "r²SCAN", "starting_structure": "a calculated one from the Alexandria database"}, "ground_state": {"method": "r²SCAN", "program": "dft", "energy_above_hull_meV_per_atom": 84, "magnetic_order": "none"}, "notes_on_the_results": {"notes": ["The remaining notes are on the crystal's structure and ground state.", "The crystal lies 84 meV per atom above another structure of this formula, a measured one (COD 9006671) in space group Fm-3m."]}, "run_times": {"this_property": ["r²SCAN relaxation in a fixed cell for the elastic constants, 4 runs (6 atoms, 19×19×19 k-mesh): from 59 s (3 steps) to 89 s (4 steps) on 16 vCPUs (AMD EPYC), summing to 4.8 min."]}}